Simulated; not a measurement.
{"formula": "Zr2Fe2In", "space_group": "Cmmm", "property": "altermagnetism and spin splitting", "method": {"name": "r²SCAN", "program": "dft", "known_error": "Its classing of a given order agreed with a second analysis for all 137 antiferromagnets in our tests, so it is as sure as the calculated order and structure."}, "notes": ["The remaining notes are on the crystal's structure and ground state.", "r²SCAN puts the magnetic metals Cr, Fe and Co too low in energy beside many of their compounds, so one that has been made can seem unstable, most of all where that element is among its competing phases.", "r²SCAN can give a metal moments that are too large, or that the real one lacks, and can choose the wrong order."], "caution": "The crystal's structure or ground state is in some doubt; see the notes after the results.", "values": {"is_altermagnet": false, "largest_spin_moment_within_a_sphere_μB": 2.26}, "structure": {"cell": {"a": 3.695, "b": 14.007, "c": 3.526}, "sites": [["Zr", "4i", 0, 0.1361, 0], ["Fe", "4j", 0, 0.301, 0.5], ["In", "2c", 0.5, 0, 0.5]], "relaxed_in": "r²SCAN", "starting_structure": "a calculated one from the Alexandria database"}, "ground_state": {"method": "r²SCAN", "program": "dft", "energy_above_hull_meV_per_atom": 128, "magnetic_order": "antiferromagnetic", "kind_of_order_is_decided_in_this_method": false}, "notes_on_the_results": {"notes": ["In the calculated order, spins are parallel out to 5.11 Å, and opposed in all of the Fe–Fe pairs at 5.57 Å and in none at 5.72 Å. The real crystal's pattern can be another.", "It isn't an altermagnet, since a translation takes one spin's atoms to the other's, which makes the two spins' bands the same at every k-point. None of the orders that were searched is one.", "The remaining notes are on the crystal's structure and ground state.", "Another structure of this formula, one built by analogy with a form of Zr₂Ni₂In, in space group P4/mbm, lies 8 meV per atom below the crystal.", "The magnetic order is undecided, since the lowest states are too close to rank with confidence."]}}